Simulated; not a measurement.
{"formula": "Li2Dy2HfS6", "space_group": "C2/m", "property": "refractive index and optical absorption", "method": {"name": "r²SCAN by independent particles, moved to HSE06's gap, without excitons, local fields, phonons or spin–orbit coupling", "program": "our DFT code", "known_error": "We have no test with 4f electrons held in the core, and in our tests on 54 other crystals with direct gaps over 1.2 eV, it missed the refractive index measured below the gap by 3% on average."}, "notes": ["The 4f electrons of Dy are held in the core, so every transition from or to them is missing, and the real crystal can absorb light below these onsets.", "The onsets share the error of HSE06's gap. In our tests on six semiconductors with 4f electrons in the core, HSE06's gap was narrower than the measured one, mostly an edge of absorption, by 0.35 eV on average and by up to 0.6.", "Coordinates of k are in the reciprocal axes of the conventional cell.", "The remaining notes are on the crystal's structure and ground state.", "Dy is calculated as trivalent, with its 4f electrons held in the core, so their moment and levels are left out. Its PAW file is pslibrary's, regenerated with an added f projector that was set by agreement with VASP.", "The gap in r²SCAN is usually too narrow, but the 4f levels that are left out, above all Pr's and Tb's, can really lie inside a wide gap, and make the real one narrower still.", "The ground state's values with spin–orbit coupling are our DFT code's without it, plus the changes that VASP finds in r²SCAN, since our DFT code can't add it with our PAW files that hold 4f electrons in the core."], "structure": {"cell": {"a": 6.69, "b": 11.508, "c": 6.491, "beta": 108.31}, "sites": [["Li", "4g", 0, 0.155, 0], ["Dy", "4h", 0, 0.3341, 0.5], ["Hf", "2c", 0, 0, 0.5], ["S", "4i", 0.2364, 0, 0.2601], ["S", "8j", 0.2294, 0.1595, 0.7393]], "relaxed_in": "r²SCAN", "starting_structure": "a calculated one from the Alexandria database"}, "values": {"refractive_index_at_long_wavelengths": 2.4, "electronic_permittivity": 5.76, "refractive_index_at_589_nm": 2.55, "refractive_index_at_589_nm_by_polarisation": {"perpendicular to the ab plane": 2.41, "along a": 2.61, "along b": 2.63}, "birefringence_at_long_wavelengths": 0.171, "birefringence_at_589_nm": 0.217, "abbe_number": 12, "onset_of_direct_absorption_at_1_per_μm_eV": 3.39, "onset_above_band_gap_eV": 0.72, "onset_of_direct_absorption_at_10_per_μm_eV": 3.68, "direct_absorption_at_589_nm_per_μm": 0, "efficiency_of_an_ideal_solar_cell_0.5_μm_thick_by_direct_absorption_percent": 1.5}, "ground_state": {"method": "r²SCAN", "program": "our DFT code", "energy_above_hull_meV_per_atom": 17, "magnetic_order_without_4f_moments": "none"}, "notes_on_the_results": {"notes": ["Every transition is moved up by 0.56 eV, which makes the least direct gap 3.16 eV, as in HSE06. The band gap in HSE06 is 2.67 eV, and without phonons nothing is absorbed between the two.", "The transition across r²SCAN's least direct gap, at the zone-boundary point k = (0.5, 0.5, −0.5), is forbidden or nearly so: its Kane energy 2|p|²/m is under 0.01 eV. The first transition at that point whose mean Kane energy is 1 eV or more lies 0.58 eV higher.", "Some polarisation reaches 1 per μm at 3.32 eV, and at 3.57 eV all of them do, a spread of 0.24 eV. The first polarisation lies at 13° from c and the last along b, 90° apart.", "Up to 10 eV, the mean ε₂, smoothed by 0.1 eV, has peaks of 12 at 4.1 eV and 9.7 at 7.1 eV.", "Sunlight (AM1.5G) offers 4.3 mA/cm² above the band gap of 2.67 eV, of which a film 500 nm thick on a mirror, with no reflection at its front, absorbs 0.7 by direct transitions. With only the radiative loss of a perfect absorber with that gap, a film's efficiency would be 1.5%. With so indirect a gap a real film also absorbs with a phonon's help, as silicon does, and could be far more efficient."]}, "run_times": {"this_property": ["Our DFT code, HSE06 single point with band energies (11 atoms, 36 k-points, bands at 6 k-points): 83 s on 16 vCPUs (Intel Xeon).", "Our DFT code, r²SCAN single point with independent-particle optics (11 atoms, 80 k-points, 106 bands, k·p interpolation between the k-points): 77 s on 4 vCPUs (Intel Xeon).", "Our DFT code, r²SCAN single point with independent-particle optics (11 atoms, 80 k-points, 1 k-point for the optics, 37 empty bands): 23 s on 4 vCPUs (Intel Xeon).", "Together these used 29 vCPU-minutes."]}}